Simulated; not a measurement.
{"material": "Mo(110) on La₂O₃(0001) (A-type sesquioxide structure)", "family": "metal films on oxides and halides", "design": {"metal": "Mo(110)", "substrate": "La2O3(0001)"}, "interface": "Mo(110) on La₂O₃(0001) (A-type sesquioxide structure)", "metal_structure": "bcc", "model": "A clean film on a clean face, at 0 K. It is strained to a common cell with at least six of its atoms to a layer, and never to a smaller one or a multiple of that, even where the two lattices match, so it usually meets the face at many different sites. The work of adhesion is the work to part them, or twice the metal's surface energy if that is less. The contact angle follows from it by the Young–Dupré equation.", "method": "r²SCAN+rVV10 with PAW at 450 eV, in the DFT code. The learned potential PET-MAD searched for the face's reconstruction and the film's placing, and DFT relaxed the lowest that it found, with the ceramic's lower half held and the film's outer layers rigid. There is no dipole correction. Each material's crystal and surface energy, and an insulator's band edges, were calculated once beforehand, and aren't among this design's timed runs.", "check_against_measurements": {"summary": "The work of adhesion was compared with published wetting, mostly read at second hand (Harding 1970, Ogino 1973, Li 1992, Gladkikh 2015, and others). Nearly all is of liquid drops, whose works were divided by 0.78, the median ratio of the liquids' measured tensions to the calculated surface energies. On 46 pairs, changes were 0.73 J/m² off, against 0.84 for predicting none, but changes of substrate alone were no better than predicting none, and Fe, Co and Ni on silica came out about 1 J/m² too low. So the least change is supported only for a change of metal. A single contact angle, fitted to all pairs, does better, at 0.60. Pairs that reacted in the laboratory were left out, though some are allowed here, such as Ti on MgO. The angle was not scored, and the height and the barrier are unchecked. Three pairs that were found later, on Y₂O₃ and BaTiO₃, were missed by 0.4 to 0.6 J/m², and leave those figures nearly as they are. Only 16 of the listed crystals were compared, so the rest are unchecked, as are films of Sb, Bi and compounds.", "properties": {"work of adhesion": {"bar": "missed, with an error in a change of 0.73 J/m² where at most 0.45 was allowed, and 73% of signs right where 80% were needed", "least_change_taken_as_resolved": "0.8 J/m²"}}, "failed": {"a work of adhesion's change between two substrates": "an error in a change of 0.68 J/m², against a bar of 0.45 and 0.60 for predicting no change"}}, "work_of_adhesion_J_per_m2": 1.62, "work_to_part_J_per_m2": 1.62, "work_to_part_before_sides_relax_J_per_m2": 2.48, "work_to_part_by_PET_MAD_J_per_m2": 1.22, "contact_angle_degrees": 121, "metal_surface_energy_J_per_m2": 3.37, "ceramic_surface_energy_mean_of_both_faces_J_per_m2": 0.98, "first_layer_above_highest_ceramic_atom_angstrom": 1.52, "first_layer_to_nearest_ceramic_atom": {"Mo–O": {"least_angstrom": 2.13, "mean_angstrom": 2.31}, "Mo–La": {"least_angstrom": 2.89, "mean_angstrom": 3.21}}, "area_angstrom2": 106.9, "film_principal_strains": [0.0204, -0.0002], "angle_as_laid_between_film_shortest_in_plane_bond_and_face_shortest_repeat_degrees": 4.7, "k_mesh": [3, 3, 1], "electron_barrier_with_HSE06_edges_eV": 1.07, "ceramic_HSE06_gap_on_its_mesh_eV": 5.29, "barrier_range_over_the_middle_atoms_eV": 0.42, "barrier_definition": "The bulk's HSE06 conduction edge, lined up on the electrostatic potential at the slab's middle atoms, less the slab's r²SCAN+rVV10 Fermi level. The range is the span of those atoms' line-ups. That span is between single sites of a thin, relaxed slab, and isn't the mean's error. In 101 test designs the innermost atoms alone moved the mean by at most about 0.25 eV.", "bulk_HSE06_and_r2SCAN_edges_seconds_on_16_CPUs": 53, "structure_relaxed_by_PET_MAD": {"cell_angstrom": [[-9.822, -3.402, 0.0], [1.964, -10.207, 0.0], [0.0, 0.0, 30.158]], "elements": ["O", "O", "O", "O", "O", "O", "O", "O", "La", "La", "La", "La", "La", "La", "La", "La", "O", "O", "O", "O", "O", "O", "O", "O", "La", "La", "La", "La", "La", "La", "La", "La", "O", "O", "O", "O", "O", "O", "O", "O", "O", "O", "O", "O", "O", "O", "O", "O", "La", "La", "La", "La", "La", "La", "La", "La", "O", "O", "O", "O", "O", "O", "O", "O", "La", "La", "La", "La", "La", "La", "La", "La", "O", "O", "O", "O", "O", "O", "O", "O", "Mo", "Mo", "Mo", "Mo", "Mo", "Mo", "Mo", "Mo", "Mo", "Mo", "Mo", "Mo", "Mo", "Mo", "Mo", "Mo", "Mo", "Mo", "Mo", "Mo", "Mo", "Mo", "Mo", "Mo", "Mo", "Mo", "Mo", "Mo", "Mo", "Mo", "Mo", "Mo", "Mo", "Mo", "Mo", "Mo", "Mo", "Mo", "Mo", "Mo", "Mo", "Mo", "Mo", "Mo", "Mo", "Mo", "Mo", "Mo", "Mo", "Mo", "Mo", "Mo", "Mo", "Mo", "Mo", "Mo", "Mo", "Mo", "Mo", "Mo"], "positions_angstrom": [[-5.888, -7.935, 5.5], [-7.852, -4.532, 5.5], [-1.959, -7.935, 5.5], [-3.923, -4.532, 5.5], [-3.923, -11.337, 5.5], [0.006, -4.532, 5.5], [-1.959, -1.13, 5.5], [-7.852, -11.337, 5.5], [-3.911, -9.06, 6.103], [-5.876, -5.658, 6.103], [0.018, -9.06, 6.103], [-1.947, -5.658, 6.103], [-3.911, -2.256, 6.103], [-7.84, -9.06, 6.103], [0.018, -2.256, 6.103], [-5.876, -12.462, 6.103], [-5.912, -10.222, 7.606], [-7.876, -6.819, 7.606], [-1.983, -10.222, 7.606], [-3.948, -6.819, 7.606], [-5.912, -3.417, 7.606], [-0.019, -6.819, 7.606], [-1.983, -3.417, 7.606], [-0.019, -0.014, 7.606], [-5.889, -7.936, 9.084], [-7.853, -4.534, 9.084], [-1.96, -7.936, 9.084], [-3.925, -4.534, 9.084], [-3.925, -11.338, 9.084], [0.004, -4.534, 9.084], [-1.96, -1.131, 9.084], [-7.853, -11.338, 9.084], [-3.929, -9.073, 9.743], [-5.893, -5.67, 9.743], [-0.0, -9.073, 9.743], [-1.964, -5.67, 9.743], [-3.929, -2.268, 9.743], [-7.857, -9.073, 9.743], [-0.0, -2.268, 9.743], [-5.893, -12.475, 9.743], [-5.922, -7.92, 11.501], [-7.885, -4.501, 11.572], [-1.967, -7.975, 11.651], [-3.882, -4.526, 11.571], [-3.896, -11.318, 11.648], [-0.041, -4.53, 11.572], [-1.945, -1.144, 11.528], [-7.843, -11.382, 11.57], [-4.031, -9.013, 12.152], [-5.899, -5.649, 12.161], [0.035, -9.117, 12.178], [-1.956, -5.694, 12.156], [-3.873, -2.275, 12.175], [-7.876, -9.078, 12.16], [0.004, -2.271, 12.199], [-5.868, -12.467, 12.155], [-6.024, -10.011, 13.706], [-7.862, -6.792, 13.805], [-1.652, -10.382, 13.98], [-4.167, -6.785, 13.712], [-5.857, -3.493, 13.762], [0.104, -6.787, 13.771], [-1.884, -3.313, 13.924], [1.922, -10.309, 13.927], [-5.926, -7.919, 15.167], [-7.844, -4.438, 15.195], [-1.896, -8.064, 15.109], [-3.962, -4.638, 15.189], [-3.789, -11.343, 15.107], [-0.083, -4.603, 15.197], [-1.932, -1.156, 15.437], [-7.79, -11.265, 15.189], [-3.933, -9.074, 15.707], [-5.954, -5.595, 16.3], [0.112, -8.862, 16.288], [-2.033, -5.874, 15.723], [-4.054, -2.473, 16.281], [-7.956, -9.054, 16.304], [0.545, -2.583, 16.568], [-5.75, -12.318, 15.725], [-9.121, -4.406, 18.105], [-10.569, -6.911, 18.101], [-9.321, -9.443, 18.093], [-8.302, -12.247, 18.045], [-13.19, -7.1, 18.042], [-12.062, -9.582, 17.856], [-10.992, -12.219, 18.047], [-11.834, -4.51, 18.359], [-16.126, -7.622, 18.093], [-14.802, -9.931, 18.037], [-13.631, -12.548, 17.805], [-12.594, -14.994, 18.046], [-7.826, -6.824, 18.076], [-16.481, -12.844, 18.037], [-15.414, -15.388, 17.854], [-8.206, -2.96, 20.2], [-9.772, -5.7, 20.276], [-8.586, -8.186, 20.179], [-7.393, -10.709, 20.15], [-12.564, -5.931, 20.273], [-11.363, -8.426, 20.199], [-10.192, -10.884, 20.167], [-9.003, -13.372, 20.275], [-15.313, -6.145, 20.166], [-14.067, -8.658, 20.151], [-12.924, -11.135, 20.156], [-11.824, -13.586, 20.223], [-16.847, -8.885, 20.18], [-15.619, -11.398, 20.126], [-14.497, -13.863, 20.156], [-8.998, -4.335, 22.435], [-10.57, -7.057, 22.435], [-9.391, -9.552, 22.435], [-8.213, -12.047, 22.435], [-13.32, -7.284, 22.435], [-12.141, -9.779, 22.435], [-10.963, -12.274, 22.435], [-11.748, -4.562, 22.435], [-16.07, -7.511, 22.435], [-14.892, -10.006, 22.435], [-13.713, -12.501, 22.435], [-12.534, -14.996, 22.435], [-7.82, -6.83, 22.435], [-16.463, -12.728, 22.435], [-15.284, -15.222, 22.435], [-8.213, -2.974, 24.658], [-9.784, -5.696, 24.658], [-8.606, -8.191, 24.658], [-7.427, -10.686, 24.658], [-12.534, -5.923, 24.658], [-11.356, -8.418, 24.658], [-10.177, -10.913, 24.658], [-8.998, -13.408, 24.658], [-15.284, -6.15, 24.658], [-14.106, -8.645, 24.658], [-12.927, -11.14, 24.658], [-11.748, -13.635, 24.658], [-16.856, -8.872, 24.658], [-15.677, -11.367, 24.658], [-14.498, -13.862, 24.658]]}, "structure_relaxed_by_DFT": {"cell_angstrom": [[-9.822, -3.402, 0.0], [1.964, -10.207, 0.0], [0.0, 0.0, 30.158]], "elements": ["O", "O", "O", "O", "O", "O", "O", "O", "La", "La", "La", "La", "La", "La", "La", "La", "O", "O", "O", "O", "O", "O", "O", "O", "La", "La", "La", "La", "La", "La", "La", "La", "O", "O", "O", "O", "O", "O", "O", "O", "O", "O", "O", "O", "O", "O", "O", "O", "La", "La", "La", "La", "La", "La", "La", "La", "O", "O", "O", "O", "O", "O", "O", "O", "La", "La", "La", "La", "La", "La", "La", "La", "O", "O", "O", "O", "O", "O", "O", "O", "Mo", "Mo", "Mo", "Mo", "Mo", "Mo", "Mo", "Mo", "Mo", "Mo", "Mo", "Mo", "Mo", "Mo", "Mo", "Mo", "Mo", "Mo", "Mo", "Mo", "Mo", "Mo", "Mo", "Mo", "Mo", "Mo", "Mo", "Mo", "Mo", "Mo", "Mo", "Mo", "Mo", "Mo", "Mo", "Mo", "Mo", "Mo", "Mo", "Mo", "Mo", "Mo", "Mo", "Mo", "Mo", "Mo", "Mo", "Mo", "Mo", "Mo", "Mo", "Mo", "Mo", "Mo", "Mo", "Mo", "Mo", "Mo", "Mo", "Mo"], "positions_angstrom": [[-5.888, -7.935, 5.5], [-7.852, -4.532, 5.5], [-1.959, -7.935, 5.5], [-3.923, -4.532, 5.5], [-3.923, -11.337, 5.5], [0.006, -4.532, 5.5], [-1.959, -1.13, 5.5], [-7.852, -11.337, 5.5], [-3.911, -9.06, 6.103], [-5.876, -5.658, 6.103], [0.018, -9.06, 6.103], [-1.947, -5.658, 6.103], [-3.911, -2.256, 6.103], [-7.84, -9.06, 6.103], [0.018, -2.256, 6.103], [-5.876, -12.462, 6.103], [-5.912, -10.222, 7.606], [-7.876, -6.819, 7.606], [-1.983, -10.222, 7.606], [-3.948, -6.819, 7.606], [-5.912, -3.417, 7.606], [-0.019, -6.819, 7.606], [-1.983, -3.417, 7.606], [-0.019, -0.014, 7.606], [-5.889, -7.936, 9.084], [-7.853, -4.534, 9.084], [-1.96, -7.936, 9.084], [-3.925, -4.534, 9.084], [-3.925, -11.338, 9.084], [0.004, -4.534, 9.084], [-1.96, -1.131, 9.084], [-7.853, -11.338, 9.084], [-3.929, -9.073, 9.743], [-5.893, -5.67, 9.743], [0.0, -9.073, 9.743], [-1.964, -5.67, 9.743], [-3.929, -2.268, 9.743], [-7.857, -9.073, 9.743], [0.0, -2.268, 9.743], [-5.893, -12.475, 9.743], [-5.911, -7.927, 11.481], [-7.876, -4.492, 11.55], [-1.967, -7.969, 11.634], [-3.881, -4.528, 11.54], [-3.903, -11.322, 11.635], [-0.047, -4.541, 11.55], [-1.942, -1.146, 11.492], [-7.839, -11.384, 11.54], [-4.028, -9.014, 12.191], [-5.893, -5.654, 12.18], [0.044, -9.126, 12.197], [-1.97, -5.691, 12.189], [-3.859, -2.277, 12.197], [-7.871, -9.078, 12.181], [0.009, -2.272, 12.207], [-5.877, -12.459, 12.189], [-6.021, -10.036, 13.64], [-7.87, -6.798, 13.719], [-1.656, -10.384, 13.857], [-4.138, -6.778, 13.639], [-5.838, -3.512, 13.723], [0.123, -6.798, 13.723], [-1.892, -3.308, 13.816], [1.92, -10.315, 13.815], [-5.918, -7.924, 15.175], [-7.83, -4.438, 15.155], [-1.872, -8.066, 15.048], [-3.962, -4.642, 15.208], [-3.771, -11.355, 15.049], [-0.07, -4.606, 15.155], [-1.904, -1.168, 15.413], [-7.781, -11.258, 15.208], [-3.913, -9.08, 15.567], [-5.997, -5.628, 16.237], [0.105, -8.94, 16.18], [-2.024, -5.873, 15.62], [-3.989, -2.423, 16.179], [-7.944, -9.001, 16.237], [0.519, -2.566, 16.456], [-5.746, -12.32, 15.62], [-9.124, -4.412, 18.024], [-10.562, -6.901, 18.024], [-9.333, -9.483, 18.035], [-8.304, -12.211, 18.02], [-13.218, -7.114, 18.02], [-12.078, -9.621, 17.78], [-11.004, -12.218, 17.972], [-11.842, -4.502, 18.296], [-16.096, -7.586, 18.034], [-14.808, -9.95, 17.994], [-13.67, -12.52, 17.692], [-12.599, -14.979, 17.972], [-7.849, -6.808, 17.988], [-16.464, -12.817, 17.994], [-15.384, -15.35, 17.78], [-8.214, -2.956, 20.141], [-9.767, -5.7, 20.2], [-8.594, -8.182, 20.116], [-7.406, -10.695, 20.118], [-12.564, -5.921, 20.203], [-11.368, -8.418, 20.141], [-10.203, -10.888, 20.126], [-9.01, -13.374, 20.203], [-15.314, -6.131, 20.126], [-14.082, -8.65, 20.118], [-12.929, -11.131, 20.105], [-11.831, -13.582, 20.164], [-16.854, -8.878, 20.116], [-15.648, -11.378, 20.087], [-14.502, -13.856, 20.105], [-9.001, -4.328, 22.344], [-10.572, -7.05, 22.344], [-9.394, -9.545, 22.344], [-8.215, -12.04, 22.344], [-13.322, -7.276, 22.344], [-12.144, -9.771, 22.344], [-10.965, -12.266, 22.344], [-11.751, -4.554, 22.344], [-16.073, -7.503, 22.344], [-14.894, -9.998, 22.344], [-13.715, -12.493, 22.344], [-12.537, -14.988, 22.344], [-7.822, -6.823, 22.344], [-16.465, -12.72, 22.344], [-15.287, -15.215, 22.344], [-8.215, -2.967, 24.567], [-9.787, -5.689, 24.567], [-8.608, -8.184, 24.567], [-7.429, -10.679, 24.567], [-12.537, -5.916, 24.567], [-11.358, -8.41, 24.567], [-10.179, -10.906, 24.567], [-9.001, -13.401, 24.567], [-15.287, -6.142, 24.567], [-14.108, -8.637, 24.567], [-12.93, -11.132, 24.567], [-11.751, -13.627, 24.567], [-16.858, -8.864, 24.567], [-15.68, -11.359, 24.567], [-14.501, -13.854, 24.567]]}, "notes_on_the_results": {"warnings": ["The ceramic's highest atom, from which the height is taken, is one O that stands 0.68 Å higher than the top of the bare face. It needn't have risen alone."]}, "run_times": ["search of a film's placings with PET-MAD (140 atoms): 67 s on 16 vCPUs (AMD EPYC).", "r²SCAN+rVV10 relaxation of a slab, 5 runs (60 to 140 atoms): 43 to 914 s each on 16 vCPUs (AMD EPYC, Intel Xeon).", "r²SCAN+rVV10 levels of a slab (140 atoms): 232 s on 16 vCPUs (AMD EPYC)."]}